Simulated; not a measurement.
{"material": "amorphous Sn₀.₈Ga₀.₂O₁.₉ on Si", "family": "amorphous insulators on silicon, germanium and other cubic channels", "design": {"channel": "Si", "host": "Sn", "guest": "Ga", "share": 0.2, "nitrogen": 0}, "what": "one cell of amorphous Sn₀.₈Ga₀.₂O₁.₉", "formula": "Ga8Sn32O76", "method": "Quenched from the melt with the learned potential PET-MAD, which also gave the vibrations, and relaxed with its cell in r²SCAN (our DFT code). The gap with vibrations is from one snapshot, so its difference from the gap at rest is noisy. A gap is at Γ. It passes over one filled level for every 20 anions, and up to as many empty ones that are spread over fewer than ten atoms. The optical permittivity is from r²SCAN in VASP.", "check_against_measurements": {"summary": "This method failed its check, against internal photoemission from one group on 12 channels and photoemission from seven groups on silicon. Between channels, a change in the insulator's conduction edge over the channel's valence edge was 0.68 eV off (root mean square), where 0.5 was allowed and predicting no change gives 0.70. A change of insulator was 0.69 eV off for electrons, against 0.64, and 0.87 for holes, against 0.92. Without silica, both were about twice as far off as predicting no change. Against internal photoemission, the conduction edges of insulators other than silica lay 0.5 eV too low on silicon, on average, and 0.5 eV too high on germanium. Barriers for holes were 0.7 eV too high on average, and Al₂O₃'s and HfO₂'s on silicon 0.9 to 2.3 eV too high. Nine of the alloy channels weren't compared, SiGe among them. The channel's gap, which the barrier for electrons subtracts, is unchecked, as are the density, the permittivity and the bonds.", "properties": {}}, "caveats": ["By our own rule, a cell is partly crystallised if its cations' strongest Bragg peak is over half a perfect crystal's. Glassy ones have 0.15 to 0.4 of it, and some lie between.", "The hybrid's gaps of these glasses can miss those of real films by about 2 eV either way. Silica's is 9.9 eV against a measured 8.9 (Afanas'ev and Stesmans, 2000)."], "quench_ps": 14.1, "partly_crystallised": false, "density_g_cm3": 5.766, "optical_permittivity_zz": 3.824, "gap_ev": {"r2scan": 1.586, "hse06": 2.616, "dielectric_dependent_pbe0": 3.458, "dielectric_dependent_pbe0_with_vibrations": 3.311}, "cations": {"Ga": {"anions_around": 4.125, "median_bond_angstrom": 1.871}, "Sn": {"anions_around": 5.812, "median_bond_angstrom": 2.07}}, "largest_force_left_ev_angstrom": 0.049, "structure_from_learned_potential": {"lattice_angstrom": [[11.791, 0.0, 0.0], [0.0, 11.791, 0.0], [0.0, 0.0, 11.791]], "sites_fractional": [["Ga", 0.6607, 0.7897, 0.6714], ["O", 0.2603, 0.3726, 0.5795], ["O", 0.063, 0.2079, 0.2318], ["O", 0.7639, 0.8463, 0.2906], ["O", 0.5419, 0.5918, 0.8606], ["O", 0.6461, 0.6296, 0.6444], ["Sn", 0.1175, 0.27, 0.5517], ["Ga", 0.5559, 0.5331, 0.176], ["O", 0.3911, 0.5869, 0.1671], ["Sn", 0.6275, 0.8162, 0.2021], ["O", 0.5409, 0.0659, 0.7396], ["O", 0.0538, 0.6106, 0.7776], ["Sn", 0.3742, 0.6323, 0.8866], ["Sn", 0.153, 0.8384, 0.3153], ["O", 0.4211, 0.4286, 0.7425], ["O", 0.987, 0.9965, 0.6267], ["O", 0.2999, 0.037, 0.7568], ["Sn", 0.1161, 0.2408, 0.8574], ["O", 0.1692, 0.6008, 0.5427], ["O", 0.2771, 0.6218, 0.7352], ["Sn", 0.1402, 0.7511, 0.8404], ["Ga", 0.8915, 0.9205, 0.7278], ["O", 0.1529, 0.1985, 0.6991], ["O", 0.8818, 0.1689, 0.0578], ["Ga", 0.2775, 0.4906, 0.116], ["Sn", 0.3942, 0.4055, 0.4875], ["O", 0.9173, 0.3797, 0.2008], ["O", 0.2013, 0.3899, 0.8167], ["O", 0.0358, 0.3963, 0.6351], ["O", 0.7507, 0.6244, 0.3885], ["O", 0.9717, 0.5862, 0.3698], ["O", 0.1678, 0.8841, 0.9516], ["O", 0.135, 0.5223, 0.1788], ["O", 0.1661, 0.8333, 0.6829], ["Sn", 0.3616, 0.3444, 0.8753], ["Sn", 0.379, 0.6428, 0.3245], ["O", 0.566, 0.1896, 0.1655], ["O", 0.973, 0.1976, 0.4962], ["O", 0.9192, 0.9381, 0.0904], ["Sn", 0.1527, 0.0223, 0.685], ["Sn", 0.6032, 0.6274, 0.4755], ["O", 0.5213, 0.2836, 0.91], ["Sn", 0.625, 0.3043, 0.0579], ["O", 0.4928, 0.7779, 0.3129], ["O", 0.4051, 0.8543, 0.6278], ["O", 0.0685, 0.0734, 0.8418], ["Sn", 0.8113, 0.4921, 0.2863], ["Ga", 0.5646, 0.0062, 0.0377], ["O", 0.8135, 0.506, 0.7691], ["O", 0.3327, 0.13, 0.195], ["Ga", 0.3883, 0.9924, 0.248], ["Sn", 0.1571, 0.4969, 0.6875], ["Sn", 0.6203, 0.7351, 0.9446], ["Sn", 0.5754, 0.4927, 0.7197], ["O", 0.4432, 0.2807, 0.3928], ["Sn", 0.3193, 0.8457, 0.0171], ["O", 0.4909, 0.3959, 0.1183], ["O", 0.7966, 0.844, 0.6424], ["Sn", 0.4315, 0.2698, 0.2288], ["Sn", 0.9471, 0.276, 0.3443], ["Sn", 0.1309, 0.5322, 0.3802], ["O", 0.0316, 0.7658, 0.2153], ["Sn", 0.4543, 0.8677, 0.4661], ["O", 0.3034, 0.4899, 0.3717], ["O", 0.9435, 0.5052, 0.0008], ["O", 0.4335, 0.0122, 0.3925], ["O", 0.9958, 0.8458, 0.4224], ["O", 0.5276, 0.959, 0.1819], ["O", 0.3378, 0.8029, 0.8393], ["O", 0.6489, 0.1196, 0.9731], ["O", 0.2833, 0.3411, 0.1723], ["O", 0.8201, 0.3707, 0.4006], ["O", 0.6279, 0.6643, 0.1181], ["O", 0.2914, 0.8777, 0.1888], ["O", 0.111, 0.0638, 0.0695], ["O", 0.004, 0.7112, 0.9725], ["Sn", 0.015, 0.6245, 0.1149], ["O", 0.7594, 0.3479, 0.966], ["O", 0.6494, 0.3422, 0.7226], ["Sn", 0.0053, 0.0261, 0.4547], ["Sn", 0.9251, 0.3376, 0.0366], ["O", 0.2679, 0.8452, 0.4487], ["O", 0.1605, 0.0837, 0.5178], ["O", 0.5757, 0.8286, 0.7981], ["O", 0.0999, 0.9975, 0.303], ["O", 0.5308, 0.5516, 0.3363], ["O", 0.8544, 0.9832, 0.8706], ["O", 0.5335, 0.4766, 0.5478], ["O", 0.2737, 0.2165, 0.946], ["O", 0.6589, 0.8746, 0.0381], ["O", 0.4112, 0.6753, 0.4934], ["O", 0.455, 0.7364, 0.0067], ["O", 0.3415, 0.4832, 0.9705], ["O", 0.6868, 0.4388, 0.1788], ["Sn", 0.2709, 0.7386, 0.5903], ["Sn", 0.8083, 0.3427, 0.7869], ["O", 0.0931, 0.366, 0.4007], ["O", 0.8595, 0.6288, 0.1893], ["O", 0.7693, 0.709, 0.8767], ["O", 0.9974, 0.8448, 0.8163], ["Sn", 0.1942, 0.2044, 0.1147], ["O", 0.2332, 0.6783, 0.9782], ["Sn", 0.0125, 0.9543, 0.9522], ["Sn", 0.8905, 0.7407, 0.329], ["Sn", 0.9036, 0.611, 0.8685], ["Ga", 0.8014, 0.1093, 0.935], ["O", 0.4296, 0.9738, 0.9625], ["O", 0.2122, 0.6777, 0.319], ["O", 0.9536, 0.3026, 0.8601], ["O", 0.7622, 0.1797, 0.7961], ["Ga", 0.6006, 0.1865, 0.8064], ["O", 0.0924, 0.3061, 0.0199], ["O", 0.8941, 0.0962, 0.3275], ["Sn", 0.9802, 0.0613, 0.1838], ["Sn", 0.4331, 0.9415, 0.7802], ["O", 0.6056, 0.7994, 0.5154]]}, "structure_after_r2scan": {"lattice_angstrom": [[11.551, -0.256, 0.177], [-0.256, 11.894, 0.008], [0.177, 0.008, 11.689]], "sites_fractional": [["Ga", 0.6576, 0.7962, 0.6643], ["O", 0.2337, 0.3849, 0.5848], ["O", 0.0611, 0.2028, 0.2452], ["O", 0.7637, 0.8356, 0.2848], ["O", 0.533, 0.5878, 0.8455], ["O", 0.6632, 0.6389, 0.6397], ["Sn", 0.1084, 0.2623, 0.5513], ["Ga", 0.5625, 0.5325, 0.1713], ["O", 0.3959, 0.5799, 0.1668], ["Sn", 0.6293, 0.8189, 0.1906], ["O", 0.5498, 0.0712, 0.744], ["O", 0.0429, 0.6092, 0.7788], ["Sn", 0.3624, 0.6335, 0.8809], ["Sn", 0.1565, 0.838, 0.317], ["O", 0.4364, 0.4033, 0.7113], ["O", 0.9904, 0.9933, 0.6293], ["O", 0.3071, 0.0411, 0.7427], ["Sn", 0.1209, 0.2377, 0.8644], ["O", 0.1525, 0.5988, 0.5484], ["O", 0.2824, 0.611, 0.7265], ["Sn", 0.125, 0.7567, 0.8444], ["Ga", 0.8829, 0.9328, 0.7395], ["O", 0.1517, 0.2012, 0.6995], ["O", 0.8882, 0.1642, 0.0665], ["Ga", 0.2832, 0.4805, 0.1154], ["Sn", 0.3923, 0.4108, 0.5196], ["O", 0.9188, 0.3721, 0.2087], ["O", 0.1986, 0.3931, 0.8166], ["O", 0.002, 0.3829, 0.6505], ["O", 0.7635, 0.6214, 0.3942], ["O", 0.9745, 0.5783, 0.3645], ["O", 0.1588, 0.8813, 0.9617], ["O", 0.1408, 0.5189, 0.18], ["O", 0.1603, 0.8287, 0.6846], ["Sn", 0.3691, 0.3478, 0.8632], ["Sn", 0.3829, 0.639, 0.3242], ["O", 0.5723, 0.2035, 0.1973], ["O", 0.9562, 0.1903, 0.5068], ["O", 0.9167, 0.9294, 0.1024], ["Sn", 0.1546, 0.0258, 0.6829], ["Sn", 0.6101, 0.6356, 0.4724], ["O", 0.5329, 0.2983, 0.8967], ["Sn", 0.6223, 0.2961, 0.0629], ["O", 0.488, 0.7844, 0.3026], ["O", 0.4074, 0.8555, 0.626], ["O", 0.0791, 0.0701, 0.8457], ["Sn", 0.8171, 0.4872, 0.2914], ["Ga", 0.5717, 0.9997, 0.0205], ["O", 0.7992, 0.492, 0.7832], ["O", 0.3362, 0.1351, 0.2004], ["Ga", 0.3982, 1.0, 0.2426], ["Sn", 0.1416, 0.4954, 0.6925], ["Sn", 0.614, 0.7309, 0.9352], ["Sn", 0.603, 0.4911, 0.7142], ["O", 0.4257, 0.2856, 0.4179], ["Sn", 0.3137, 0.8448, 0.0165], ["O", 0.4899, 0.3925, 0.1178], ["O", 0.7838, 0.8809, 0.6408], ["Sn", 0.431, 0.2776, 0.2511], ["Sn", 0.9348, 0.2684, 0.352], ["Sn", 0.1326, 0.5276, 0.3826], ["O", 0.0438, 0.7628, 0.2099], ["Sn", 0.4548, 0.8684, 0.4601], ["O", 0.3085, 0.49, 0.3892], ["O", 0.9534, 0.4989, 0.9994], ["O", 0.4414, 0.0133, 0.3892], ["O", 0.9911, 0.838, 0.4227], ["O", 0.537, 0.9638, 0.1713], ["O", 0.3262, 0.8022, 0.8378], ["O", 0.6476, 0.1302, 0.9807], ["O", 0.2812, 0.3411, 0.1891], ["O", 0.8111, 0.3655, 0.4089], ["O", 0.6285, 0.6665, 0.1048], ["O", 0.2927, 0.8838, 0.1876], ["O", 0.112, 0.0663, 0.0733], ["O", 0.9895, 0.7112, 0.9736], ["Sn", 0.0312, 0.6223, 0.1088], ["O", 0.7663, 0.3282, 0.9768], ["O", 0.67, 0.3399, 0.6912], ["Sn", 0.9993, 0.0204, 0.4562], ["Sn", 0.9279, 0.3345, 0.0427], ["O", 0.2642, 0.8491, 0.4538], ["O", 0.1578, 0.0936, 0.5121], ["O", 0.5695, 0.8277, 0.7945], ["O", 0.0976, 0.9936, 0.3055], ["O", 0.5404, 0.5665, 0.3305], ["O", 0.852, 0.0025, 0.8799], ["O", 0.5456, 0.4874, 0.543], ["O", 0.2811, 0.2211, 0.943], ["O", 0.6612, 0.8722, 0.0226], ["O", 0.4087, 0.6806, 0.4934], ["O", 0.4454, 0.7329, 0.0016], ["O", 0.3442, 0.4818, 0.9641], ["O", 0.6903, 0.4424, 0.183], ["Sn", 0.2665, 0.7357, 0.5916], ["Sn", 0.8486, 0.3386, 0.7398], ["O", 0.0816, 0.3636, 0.4113], ["O", 0.8682, 0.6212, 0.1841], ["O", 0.7646, 0.7042, 0.8636], ["O", 0.9856, 0.8524, 0.8221], ["Sn", 0.1958, 0.2051, 0.1243], ["O", 0.2153, 0.6714, 0.9779], ["Sn", 0.0058, 0.9593, 0.9591], ["Sn", 0.8928, 0.7345, 0.3197], ["Sn", 0.8912, 0.6023, 0.8784], ["Ga", 0.8047, 0.1379, 0.9316], ["O", 0.4286, 0.9707, 0.9562], ["O", 0.216, 0.6775, 0.325], ["O", 0.9553, 0.2901, 0.8657], ["O", 0.7724, 0.1874, 0.7817], ["Ga", 0.6101, 0.2056, 0.7835], ["O", 0.0993, 0.306, 0.0277], ["O", 0.8838, 0.0857, 0.3367], ["Sn", 0.9749, 0.0582, 0.1901], ["Sn", 0.4345, 0.944, 0.7749], ["O", 0.6084, 0.8037, 0.507]]}, "run_times": ["r²SCAN and HSE06 on the channel's crystal in our DFT code (8 atoms): 26 s on 16 vCPUs (Intel Xeon).", "melt, quench and vibrations of the glass with PET-MAD, 6 runs (116 atoms): 1,945 to 2,359 s each on 4 vCPUs (AMD EPYC, Intel Xeon).", "r²SCAN relaxation of the glass in our DFT code, 6 runs (116 atoms): 123 to 520 s each on 16 vCPUs (AMD EPYC, Intel Xeon).", "levels of the glass in our DFT code, once with HSE06 and twice with dielectric-dependent PBE0, 6 runs (116 atoms): 634 to 884 s each on 16 vCPUs (Intel Xeon).", "melt and quench of the insulator on the channel with PET-MAD, 10 runs (220 atoms): 538 to 1,325 s each on 16 vCPUs (AMD EPYC, Intel Xeon).", "r²SCAN relaxation of the stack in our DFT code, 10 runs (220 atoms): 168 to 355 s each on 16 vCPUs (AMD EPYC, Intel Xeon)."]}